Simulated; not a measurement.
{"formula": "Ta2Fe7", "space_group": "Fmmm", "property": "magnetocrystalline anisotropy and orbital moments", "method": {"name": "r²SCAN with spin–orbit coupling, in the projected form, by second variation, summed by tetrahedra, without the spins' canting", "program": "dft", "known_error": "On 20 ferromagnetic metals in our tests, given their measured structures and orders, it had the measured easy direction for 16 and the anisotropy constant within a factor of two for 10, but another order can reverse its sign. r²SCAN has no unique form for spins that can tilt. On 60 random magnets with small cells, in the DFT code but with smearing, older PAW data and coarser k-meshes, the spin–orbit part in its multicollinear form, which we trust less, differed from the projected form's by a median of 21%, and had the other sign for 6."}, "notes": ["The anisotropy field is 2K/M, the magnetic hardness is √(K/μ₀M²), and the bound on the energy product is for a coercivity as large as that field.", "The anisotropy is for 0 K, and includes the dipolar energy. We haven't tested the orbital moments against measurements.", "An element's sites are numbered as they come in the structure.", "The remaining notes are on the crystal's structure and ground state.", "r²SCAN puts the magnetic metals Cr, Fe and Co too low in energy beside many of their compounds, so one that has been made can seem unstable, most of all where that element is among its competing phases.", "r²SCAN can give a metal moments that are too large, or that the real one lacks, and can choose the wrong order."], "caution": "Some of these results are doubtful; see the notes after them.", "values": {"anisotropy_constant_MJ_per_m3": 0.72, "anisotropy_energy_meV_per_magnetic_atom": 0.075, "easy_axis": "c", "hard_axis": "a", "direction_is_clear_of_the_k_point_error": true, "anisotropy_field_T": 1.2, "magnetic_hardness_parameter": 0.63, "bound_on_the_energy_product_kJ_per_m3": 458, "spin_magnetisation_T": 1.52, "orbital_moments_μB": {"spins along c": {"Ta": -0.017, "Fe1": 0.054, "Fe2": 0.045, "Fe3": 0.066}, "spins along b": {"Ta": -0.026, "Fe1": 0.067, "Fe2": 0.051, "Fe3": 0.065}}}, "structure": {"cell": {"a": 4.66, "b": 8.252, "c": 12.07}, "sites": [["Ta", "8i", 0, 0, 0.3714], ["Fe", "4a", 0, 0, 0], ["Fe", "8e", 0.25, 0.25, 0], ["Fe", "16m", 0, 0.1627, 0.1747]], "relaxed_in": "r²SCAN", "starting_structure": "a calculated one, made by putting other elements into a structure from the Materials Project or the Crystallography Open Database and relaxing it with the learned potential PET-OMat"}, "ground_state": {"method": "r²SCAN", "program": "dft", "energy_above_hull_meV_per_atom": 23, "magnetic_order": "ferrimagnetic"}, "notes_on_the_results": {"notes": ["Spin–orbit coupling is added to the collinear state by second variation. In r²SCAN the spin moments within atomic spheres are Ta −0.54, Fe1 2.25, Fe2 2.41, Fe3 2.59 μB. The magnetic atoms are taken to be those of Fe1, Fe2 and Fe3.", "The easiest direction is c. Spins along b cost 0.075 meV per magnetic atom more, and along a, the hardest, 0.178. The barrier between the first two is K = 0.72 MJ/m³, to within about 0.09 from the k-points and how they are summed.", "In meV per magnetic atom, the energy along b less that along c is made of +0.043 from spin–orbit coupling in second variation with smearing, +0.010 from removing the smearing and +0.021 from the dipolar fields between the atoms (without a sample's shape). Half the change in each element's spin–orbit energy is Ta +0.183, Fe −0.165. That splits what two elements cause together equally between them, and would add up to the first part if second order were exact.", "Orbital moments are means over a site's atoms, projected on orthogonalised (Löwdin) atomic orbitals, in second variation, and positive where parallel to the atom's spin.", "The elements' parts nearly cancel, so second variation may be far off a self-consistent result.", "The dipolar part is summed over the spin density of the run without spin–orbit coupling. It leaves out each atom's field on itself, taking an atom to be all the points that lie nearest to it.", "In its projected form, r²SCAN sees the spin density only along the direction that is being tested, so a tilt of the spins away from that direction has no exchange field. Symmetry lets the spins cant when they lie along some of these directions. The projected form leaves out the energy of that canting, which can exceed the whole anisotropy, and reverse its sign.", "The finest k-mesh has 2,592 points. The directions' energies are summed on it by tetrahedra, which have no smearing but converge more slowly with the k-mesh. The density, the spin and orbital moments and the elements' shares have a Gaussian smearing of 0.1 eV. The PAW data and the cutoff, of 561 eV, are the defaults of the DFT code.", "The remaining notes are on the crystal's structure and ground state.", "The crystal's relaxation began in space group C2/m with 9 atoms in the primitive cell, and ended within 0.03 Å of the higher symmetry of space group Fmmm."]}, "run_times": {"this_property": ["r²SCAN single point (9 atoms, 324 k-points, spin-polarised): 29 s on 8 vCPUs (Intel Xeon).", "NumPy and SciPy, dipolar sum over the spin density: 4 s on 8 vCPUs (Intel Xeon).", "r²SCAN single point with force-theorem magnetic anisotropy, continued from the converged state (9 atoms, 324 k-points, 2,592-point k-mesh for the non-self-consistent bands, spin-polarised): 5.4 min on 8 vCPUs (Intel Xeon).", "Together these used 47 vCPU-minutes."]}}